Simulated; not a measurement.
{"formula": "K2MoO3(C2O4)·H2O", "space_group": "P2_1/c", "property": "band gap", "method": {"name": "HSE06, without phonons or spin–orbit coupling, but for the values that name the coupling", "program": "dft"}, "notes": ["HSE06's band edges were sought on its k-mesh, at points where the ground state's bands lie at or near their edges, and where its own levels pointed to a narrower gap. So a place that symmetry doesn't fix is usually taken from those bands, and is only rough.", "Coordinates of k are in the reciprocal axes of the conventional cell."], "values": {"band_gap_eV": 4.47, "gap_type": "indirect, but nearly direct", "valence_top_at": "zone-boundary point k = (0.5, 0, 0)", "conduction_bottom_at": "near k = (0.13, 0, 0.42)", "least_direct_gap_eV": 4.49, "least_direct_gap_at": "near k = (0.35, 0, 0.42)", "band_gap_with_spin_orbit_eV": 4.43}, "structure": {"cell": {"a": 8.623, "b": 12.614, "c": 7.374, "beta": 93.75}, "sites": [["K", "4e", 0.0932, 0.1106, 0.1964], ["K", "4e", 0.3658, 0.0143, 0.7237], ["Mo", "4e", 0.4361, 0.2336, 0.4321], ["H", "4e", 0.0018, 0.6215, 0.9216], ["H", "4e", 0.0758, 0.119, 0.7703], ["C", "4e", 0.2112, 0.7456, 0.5634], ["C", "4e", 0.271, 0.6321, 0.526], ["O", "4e", 0.0515, 0.0739, 0.6658], ["O", "4e", 0.0693, 0.7381, 0.0603], ["O", "4e", 0.1774, 0.5595, 0.4937], ["O", "4e", 0.2648, 0.1946, 0.9214], ["O", "4e", 0.317, 0.6853, 0.092], ["O", "4e", 0.3846, 0.1053, 0.3675], ["O", "4e", 0.4185, 0.6236, 0.5257], ["O", "4e", 0.4746, 0.2165, 0.675]], "relaxed_in": "r²SCAN+U+rVV10 (U = 2.7 eV on Mo)", "starting_structure": "a calculated one from the Materials Project"}, "ground_state": {"method": "r²SCAN+U+rVV10", "program": "dft", "energy_above_hull_meV_per_atom": 92, "band_gap_eV": 3.38, "magnetic_order": "none"}, "notes_on_the_results": {"notes": ["The gap with spin–orbit coupling is HSE06's, less the 0.04 eV that the coupling takes from the gap in r²SCAN on this structure."], "on_the_method": {"known_error": "In our tests on 35 oxides of early transition metals to which it gave over 4 eV, HSE06's gap was always wider than the measured one, mostly an edge of absorption, by 1.0 eV on average."}}, "run_times": {"this_property": ["HSE06 single point with band energies (60 atoms, 8 k-points, bands at 8 k-points): 55 s on 32 vCPUs (AMD EPYC).", "r²SCAN single point, 2 runs (60 atoms): 12 s (12 k-points) and 26 s (48 k-points) on 16 vCPUs (AMD EPYC).", "r²SCAN single point with band energies, 3 runs (60 atoms, 12 k-points): from 18 s (bands at 26 k-points) to 39 s (bands at 51 k-points) on 16 vCPUs (AMD EPYC), summing to 95 s.", "r²SCAN+SOC single point with band energies (60 atoms, 12 k-points, with a search for the band edges over many further k-points): 41 s on 16 vCPUs (AMD EPYC).", "Together these used 76 vCPU-minutes.", "Of these, the runs added for a hybrid functional (methods run: HSE06) used 29 vCPU-minutes.", "Of these, the runs added for a study of the band edges with spin–orbit coupling (methods run: r²SCAN, r²SCAN+SOC) used 46 vCPU-minutes.", "A calculation may also rest on runs that weren't added for it."]}}